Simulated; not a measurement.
{"formula": "Sb2Te", "space_group": "P-3m1", "property": "Seebeck coefficient against doping and temperature", "of": {"carriers": "holes"}, "method": {"name": "Boltzmann equation at a constant relaxation time, on r²SCAN's bands with spin–orbit coupling and without rVV10", "program": "The DFT code and BoltzTraP2 26.3.1", "known_error": "In our tests on six undoped semimetals at 300 K, it had the wrong sign in four, and missed the measured coefficients by 9 to 177 μV/K. In our tests on 18 doped crystals with gaps under 1 eV in r²SCAN, it missed 76 measured coefficients by 24 μV/K in the median, and nine in ten by under 100. Our checks add no k-points between the lines that a note describes, so a value can occasionally be off by several times what they show, above all where many bands cross near an edge, as in a supercell."}, "notes": ["Each mass is that of one parabolic band with as many holes and the same conductivity or Seebeck coefficient. Those are of the holes alone, and count the undoped crystal's own among them.", "The values without an axis are for grains of all orientations side by side.", "While one sign of carrier conducts, the coefficient depends on how the relaxation time changes with energy, and not on its length. The second set of values has scattering in proportion to the density of states, which in doped crystals missed measurements by more, nearly always falling short, and sometimes had the wrong sign.", "Doping only moves the Fermi level in the static crystal's bands, which is crude at 10²¹ per cm³. Phonon drag and polarons are left out, and whether the crystal can be so doped or so heated isn't calculated."], "caution": "Some of these results are doubtful; see the notes after them.", "values": {"net_doping_per_cm3": [1e+18, 1e+19, 1e+20, 1e+21], "seebeck_coefficient_microvolt_per_K": {"300 K": [46, 111, 78, 21], "600 K": [8, 29, 104, 41], "900 K": [-16, -8, 53, 62]}, "seebeck_coefficient_with_scattering_by_density_of_states_microvolt_per_K": {"300 K": [null, null, -14, 5], "600 K": [45, 42, 12, 5], "900 K": [34, 33, 25, 7]}, "seebeck_coefficient_by_axis_microvolt_per_K": {"a": {"300 K": [64, 118, 78, 18], "600 K": [17, 38, 105, 37], "900 K": [-10, -2, 56, 57]}, "c": {"300 K": [-14, 84, 75, 30], "600 K": [-26, -4, 99, 54], "900 K": [-36, -28, 43, 75]}}, "conductivity_over_relaxation_time_1e18_per_ohm_m_s": {"300 K": [3.8, 5.4, 24, 75], "600 K": [12, 13, 21, 76], "900 K": [23, 24, 26, 76]}, "conductivity_over_relaxation_time_by_axis_1e18_per_ohm_m_s": {"a": {"300 K": [4.4, 6.5, 30, 85], "600 K": [14, 15, 26, 87], "900 K": [28, 28, 31, 87]}, "c": {"300 K": [2.6, 3.3, 14, 55], "600 K": [8.2, 8.2, 12, 55], "900 K": [15, 15, 16, 54]}}, "undoped_seebeck_coefficient_microvolt_per_K": {"300 K": 32, "600 K": 5, "900 K": -17}, "undoped_seebeck_coefficient_with_scattering_by_density_of_states_microvolt_per_K": {"300 K": null, "600 K": 46, "900 K": 34}, "undoped_seebeck_coefficient_by_axis_microvolt_per_K": {"a": {"300 K": 51, "600 K": 15, "900 K": -11}, "c": {"300 K": -30, "600 K": -29, "900 K": -37}}, "undoped_conductivity_over_relaxation_time_1e18_per_ohm_m_s": {"300 K": 3.7, "600 K": 12, "900 K": 23}, "undoped_conductivity_over_relaxation_time_by_axis_1e18_per_ohm_m_s": {"a": {"300 K": 4.2, "600 K": 14, "900 K": 28}, "c": {"300 K": 2.6, "600 K": 8.2, "900 K": 15}}, "undoped_carriers_of_each_sign_per_cm3": {"300 K": 5.3e+18, "600 K": 3.1e+19, "900 K": 8.5e+19}, "fermi_level_below_the_valence_band_top_eV": {"300 K": [0.03, 0.05, 0.16, 0.42], "600 K": [0.05, 0.06, 0.13, 0.41], "900 K": [0.06, 0.07, 0.12, 0.4]}, "conductivity_mass_in_electron_masses": {"300 K": [0.059, 0.066, 0.12, 0.37], "600 K": [0.11, 0.12, 0.15, 0.37], "900 K": [0.17, 0.18, 0.19, 0.37]}, "seebeck_mass_in_electron_masses": {"300 K": [0.29, 0.32, 0.58, 0.7], "600 K": [0.49, 0.5, 0.57, 0.69], "900 K": [0.58, 0.58, 0.6, 0.72]}, "highest_power_factor_over_relaxation_time_1e10_W_per_m_K2_s": {"300 K": 15, "600 K": 26, "900 K": 29}, "doping_at_that_power_factor_per_cm3": {"300 K": 8e+19, "600 K": 2e+20, "900 K": 5e+20}, "seebeck_coefficient_at_that_power_factor_microvolt_per_K": {"300 K": 83, "600 K": 95, "900 K": 77}, "with_a_coefficient_of_at_least_100_microvolt_per_K": {"highest_power_factor_over_relaxation_time_1e10_W_per_m_K2_s": {"300 K": 14, "600 K": 26}, "doping_at_that_power_factor_per_cm3": {"300 K": 4e+19, "600 K": 1e+20}, "seebeck_coefficient_at_that_power_factor_microvolt_per_K": {"300 K": 100, "600 K": 100}}, "gap_of_these_bands_eV": 0.0}, "structure": {"cell": {"a": 4.31, "c": 17.788}, "sites": [["Sb", "2c", 0, 0, 0.3489], ["Sb", "2d", "1/3", "2/3", 0.11], ["Sb", "2d", "1/3", "2/3", 0.4344], ["Te", "1a", 0, 0, 0], ["Te", "2d", "1/3", "2/3", 0.7948]], "relaxed_in": "r²SCAN+rVV10", "starting_structure": "a calculated one from the Materials Project"}, "ground_state": {"method": "r²SCAN+rVV10", "program": "dft", "energy_above_hull_meV_per_atom": 5, "magnetic_order": "none"}, "notes_on_the_results": {"notes": ["The undoped crystal's own electrons and holes change the coefficient by 10 μV/K or more up to 10¹⁹ per cm³ at 300 K, up to 10²⁰ at 600 K and up to 10²⁰ at 900 K, and the second set's often at heavier doping and lower temperature too. Those values, of which some even have their sign reversed, hang on the gap, and on giving electrons and holes the same relaxation time. r²SCAN can close a real gap.", "The bands have next to no gap or overlap, against an overlap of 0.12 eV without spin–orbit coupling. A narrow gap or an overlap can change much with the method, and these results with it.", "The sums count the calculated bands' states within 1.2 eV of the band edges, with BoltzTraP2's limit on the Fermi function's argument (fd._FD_XMAX) set to 60. For the second set, our script finds the mean squared velocity at each energy in bins of 0.005 meV, on up to eight randomly shifted k-meshes.", "BoltzTraP2 interpolated the bands from 4,906 k-points that symmetry leaves distinct, and misses further points near the edges by about 1 meV. The crystal's lattice planes lie up to 17.8 Å apart, so each k-point near a band edge was put on a line of 16 across the zone, at right angles to those planes. As a check, the sums were repeated with lines of half as many, and with a Fourier series that is smoother from one line to the next, and on a coarser mesh of the interpolated bands, each time with other random shifts. That changes the given tables of Seebeck coefficients and conductivities by 5% or less, with a coefficient's size taken as at least 86 μV/K and at most 500. Any that it changes by over 5%, or doesn't give, is null, as is an axis's coefficient wherever its conductivity is. So is any mass or power factor that rests on one, or itself changes by over 10%, or whose best doping isn't settled.", "If the real crystal has a gap, even HSE06 may leave it too narrow or closed, since the structure was relaxed without one, which can move the bonds that set it.", "The undoped values hang on the gap, and the coefficient above all on the assumption that electrons and holes have the same relaxation time. At 900 K the two sets disagree even in its sign, so the bands alone don't settle it.", "The highest power factor is sought among the dopings of 10¹⁷ to 10²¹ per cm³ that give the coefficient the carriers' own sign, and leave the Fermi level within 0.5 eV of the gap. At 300, 600 and 900 K its coefficient is under 100 μV/K in size, so the carriers' own conduction of heat would leave a poor thermoelectric.", "The remaining notes are on the crystal's structure and ground state.", "The ground state's bands, in r²SCAN+rVV10, touch or overlap only slightly, and that functional can close a real gap."]}, "run_times": {"this_property": ["r²SCAN single point, 2 runs (9 atoms): 5 s (36 k-points) and 13 s (225 k-points) on 4 vCPUs (AMD EPYC).", "r²SCAN single point with band energies, 3 runs (9 atoms, 98 k-points): from 16 s (bands at 35 k-points) to 24 s (bands at 64 k-points) on 4 vCPUs (AMD EPYC), summing to 64 s.", "r²SCAN single point with band energies (9 atoms, 98 k-points, bands at 311 k-points): 36 s on 16 vCPUs (AMD EPYC).", "r²SCAN+SOC single point with band energies, 23 runs (9 atoms, 98 k-points): from 1.8 min (bands at 27 k-points) to 13 min (bands at 236 k-points) on 16 vCPUs, summing to 2.4 h.", "BoltzTraP2, band interpolation and Boltzmann transport, 2 runs (9 atoms, 11 bands, 4,906 irreducible k-points): 4.5 to 5.0 min each on 16 vCPUs.", "BoltzTraP2, band interpolation and Boltzmann transport, 2 runs (9 atoms, 11 bands): 2.0 min (2,466 irreducible k-points) and 3.9 min (4,906 irreducible k-points) on 4 vCPUs (AMD EPYC).", "Together these used 42 vCPU-hours."]}}